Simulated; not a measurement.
{"formula": "Ba2RhH5", "space_group": "I4mm", "property": "electric field gradients and quadrupole couplings", "method": {"name": "r²SCAN", "program": "dft", "known_error": "In our tests on 74 crystals, 83 quadrupole couplings of various elements lay typically 10% from the measured ones, and within 25% four times in five, though small ones can be far off."}, "notes": ["The gradients are for atoms at rest. Vzz is the tensor's principal value of largest size. A coupling is the size of eQVzz/h, for the isotope's tabulated quadrupole moment Q (Stone, IAEA, INDC(NDS)-0833, 2021). A site's number counts its element's sites in the structure's order.", "Our tests had no ²H."], "caution": "Some of these results are doubtful; see the notes after them.", "values": {"sites": {"Ba": {"Vzz_1e21_V_per_m2": 5.93, "asymmetry": 0.83, "Vzz_axis": "at right angles to c", "isotope": "137Ba", "quadrupole_coupling_size_MHz": 33.9, "highest_NQR_line_MHz": 18.8}, "Rh": {"Vzz_1e21_V_per_m2": -2.91, "asymmetry": 0.0}, "H1": {"Vzz_1e21_V_per_m2": 0.28, "asymmetry": 0.0, "isotope": "2H", "quadrupole_coupling_size_MHz": 0.02, "highest_NQR_line_MHz": 0.015}, "H2": {"Vzz_1e21_V_per_m2": 0.89, "asymmetry": 0.04, "isotope": "2H", "quadrupole_coupling_size_MHz": 0.062, "highest_NQR_line_MHz": 0.047}}}, "structure": {"cell": {"a": 5.635, "c": 8.169}, "sites": [["Ba", "4b", 0, 0.5, 0], ["Rh", "2a", 0, 0, 0.2416], ["H", "2a", 0, 0, 0.017], ["H", "8c", 0.2108, 0.2108, 0.2524]], "relaxed_in": "r²SCAN", "starting_structure": "a calculated one, made by putting other elements into a structure from the Materials Project or the Crystallography Open Database and relaxing it with the learned potential PET-OMat"}, "ground_state": {"method": "r²SCAN", "program": "dft", "energy_above_hull_meV_per_atom": 0, "magnetic_order": "none"}, "notes_on_the_results": {"notes": ["Where the asymmetry is near 1, Vzz's sign and axis say little.", "The remaining notes are on the crystal's structure and ground state.", "At its size, the gap in r²SCAN is typically 20 to 40% too narrow, by our tests, and can be under half the real one."]}, "run_times": {"this_property": ["r²SCAN single point with electric field gradients (8 atoms, 7×7×7 k-mesh): 15 s on 4 vCPUs (Intel Xeon)."]}}